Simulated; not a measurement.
{"formula": "Ag7NbS6", "space_group": "Pc", "property": "surface energy and band edges", "of": {"face": "(1 0 0)", "terminations": ["half a plane of Ag, with S at 1.04 Å beneath it as cut", "half a plane of Ag, with Ag at 0.90 Å and S at 1.07 Å beneath it as cut"]}, "method": {"name": "r²SCAN on a slab", "program": "dft"}, "notes": ["The cut leaves half of one plane on each side, and a face that ends in a whole plane can have very different values.", "The slab's two sides differ, so its energy and stress are their means, and any pair of numbers is in the order of the terminations.", "The slab is bare and stoichiometric. A learned potential (PET-OMat) chose its cut.", "The remaining notes are on the crystal's structure and ground state.", "r²SCAN puts Cu's and Ag's filled d levels too high, so such a compound's gap is typically 0.6 to 1.1 eV too narrow, and can close."], "caution": "Some of these results are doubtful; see the notes after them.", "values": {"mean_surface_energy_J_per_m2": null, "ionisation_energy_eV": null, "electron_affinity_eV": null}, "structure": {"cell": {"a": 7.598, "b": 7.315, "c": 13.208, "beta": 125.82}, "sites": [["Ag", "2a", 0, 0.0079, 0], ["Ag", "2a", 0.1468, 0.417, 0.7854], ["Ag", "2a", 0.3162, 0.4511, 0.6336], ["Ag", "2a", 0.4024, 0.16, 0.2181], ["Ag", "2a", 0.416, 0.0613, 0.9904], ["Ag", "2a", 0.6742, 0.1464, 0.7293], ["Ag", "2a", 0.7911, 0.3722, 0.9389], ["Nb", "2a", 0.6815, 0.2569, 0.5015], ["S", "2a", 0.1736, 0.2915, -0.0099], ["S", "2a", 0.3077, 0.2479, 0.3751], ["S", "2a", 0.4223, 0.2085, 0.782], ["S", "2a", 0.808, 0.2722, 0.3776], ["S", "2a", 0.765, 0.4846, 0.118], ["S", "2a", 0.8312, 0.0017, 0.6318]], "relaxed_in": "r²SCAN", "starting_structure": "a calculated one from the Materials Project", "slab": {"atoms": 84, "thickness_A": 18.5, "surface_cell": {"a": 7.32, "b": 13.21, "gamma": 90.0}}}, "ground_state": {"method": "r²SCAN", "program": "dft", "energy_above_hull_meV_per_atom": 29, "magnetic_order": "none"}, "notes_on_the_results": {"notes": ["As cut, the slab has an electric field inside, from a polar cut or from charge that passes between its sides, and it wasn't relaxed. Another termination of this face needn't have one. Such a field tilts a slab's levels, and makes its energy depend on its thickness. So its figures are unreliable, and none is given as a value.", "The cut breaks 7.2 Ag–S (2.49 to 2.70 Å) bonds per nm², besides 3.1 Ag–Ag (2.93 to 3.09 Å) and 1.0 Ag–Nb (3.11 Å) contacts, for the two new faces together.", "The remaining notes are on the crystal's structure and ground state.", "The crystal's relaxation moved far from the starting structure."], "on_the_method": {"known_error": "None applies, since it gives no value."}}, "run_times": {"this_property": ["The learned potential PET-OMat, first guess at the structure, which DFT may not use (28 atoms): 11 s on 4 vCPUs (AMD EPYC).", "The learned potential PET-OMat, screening and relaxations of candidate slabs, 5 runs (at most 128 atoms): from 3.4 min (1 face) to 19 min (14 faces) on 16 vCPUs, summing to 38 min.", "r²SCAN relaxation in a fixed cell (56 atoms, 6 k-points, cell with vacuum, 6 steps): 61 s on 16 vCPUs (AMD EPYC).", "r²SCAN single point, 15 runs: from 20 s (56 atoms, 6 k-points, cell with vacuum) to 7.1 min (84 atoms, 48 k-points, cell with vacuum) on 16 vCPUs (AMD EPYC), summing to 35 min.", "r²SCAN single point, 5 runs (28 atoms): from 32 s to 44 s (both of those: 24 k-points) on 4 vCPUs (AMD EPYC), summing to 3.3 min.", "r²SCAN single point with band energies, 2 runs (28 atoms, bands at 1 k-point): 27 s (18 k-points) and 31 s (24 k-points) on 4 vCPUs (AMD EPYC).", "HSE06 single point with band energies (28 atoms, 24 k-points, bands at 1 k-point): 66 s on 32 vCPUs (AMD EPYC).", "Together these used 21 vCPU-hours.", "These runs were for 7 cuts of its faces together."]}}